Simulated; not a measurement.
{"material": "amorphous SiO₂/largely crystalline HfO₂ with an oxide layer of 75% Ga and 25% Mo", "family": "dipole layers between amorphous silica and largely crystalline hafnia", "design": {"dopant": "Mo", "codopant": "Ga", "share": 75}, "added_cations_1e14_per_cm2": {"Ga": 5.44, "Mo": 1.81}, "method": "Learned potentials made this structure. NEP89 quenched the two films, and PET-MAD relaxed them, and then, with every mass set to 25 u, melted the middle of the stack at 5000 K, held it at 3200 K for 4.5 ps, cooled it to 1400 K in 9 ps and then to 100 K, and relaxed it. r²SCAN at 500 eV (PAW, Γ point, dipole correction) then relaxed it for up to 12 steps, towards 0.12 eV/Å. Atoms tagged 0 stayed where the potentials put them, and those tagged 2 moved as one body. The undoped stacks' and crystalline oxides' values were calculated beforehand in the DFT code, with the same PAW files. A threshold shift is the vacuum step of a blank, which is the same stack with a layer of HfO₂, less this stack's.", "check_against_measurements": "This method missed its check: for six elements, differences between mean shifts were 0.32 V off, where 0.25 was allowed and predicting no change gives 0.44. That supports a large change's direction, and not its size. The other quantities are unchecked. No measured shift was compared for Ga. No measured shift was compared for Mo.", "limits": "There is no silicon channel, gate metal or fixed charge, and the layer was put at the interface by hand. The potentials have no explicit long-range electrostatics. PET-MAD's energies favour large dipoles more than r²SCAN's do, so it probably exaggerates differences between layers. The slab's free faces can set its gap. The melt's height is fixed by an assumed volume for each oxide, which the added thickness mostly repeats.", "note": "This is one small glass. Its step scatters from glass to glass by 0.6 to 1.2 V, depending on the layer, so only the mean of many is a prediction. A state's shares are as the DFT code divides it among the atoms, and another division would give other shares.", "zero_of_the_shifts": "The blank only adds HfO₂ to HfO₂, which should shift nothing, yet its vacuum step lies 0.26 ± 0.05 V from that of the stack with no layer, for an unknown cause. So the zero of these shifts is unsure by about that much, and those from the blank were mostly more negative than the measured ones.", "threshold_shift_of_all_cells_V": {"mean": 0.204, "standard_error": 0.068, "cells": 126, "mean_from_the_stack_with_no_layer": 0.467}, "r2SCAN": {"vacuum_step_hafnia_less_silica_eV": -1.136, "slab_gap_eV": 2.743, "highest_filled_state_shares": {"O": 0.95, "Si": 0.0, "Hf": 0.04, "Ga": 0.0, "Mo": 0.0}, "lowest_empty_state_shares": {"O": 0.37, "Si": 0.02, "Hf": 0.0, "Ga": 0.02, "Mo": 0.59}, "threshold_shift_V": 0.402, "largest_force_left_eV_per_angstrom": 0.083, "dopants": {"Ga": {"effective_coordination_number": 3.64, "oxygen_bond_angstrom": 1.832, "share_of_its_oxygens_on_Si": 0.44, "share_of_its_oxygens_on_Hf": 0.31}, "Mo": {"effective_coordination_number": 4.49, "oxygen_bond_angstrom": 1.828, "share_of_its_oxygens_on_Si": 0.3, "share_of_its_oxygens_on_Hf": 0.3}}, "Si_O_Si_bridges": 43, "oxygens_on_one_Si": 10, "O_O_bonds": 0}, "structure_from_the_learned_potentials": {"cell_angstrom": [10.5, 10.5, 29.0], "elements": "O O Si O O O O O O O Si O O O Si Si O O Si Si O O Si Si O O Si O Si Si O Si Si Si Si Si O Si Si O Si O Si O O O O O Si O O O O O O Si O O O O O O O Si O O Si O O O O O O Hf Hf Hf O O O Hf O O O O O Hf O O O Hf Hf Hf O O O Hf O O O O O Hf O O O O O O O Hf O O O O Hf O Hf O O Hf Hf O O O Hf O O O O O Hf O Hf Hf Hf Hf O Hf O O O Hf O Hf O O Ga O O Ga Ga O O Ga Ga O O Mo O O O O O Ga O O Mo", "tags": "10100010110100101111011010000011100011111111101011110000100000100001011122112221211122111112122221211212212122121111121221112222222111121112222111111111111111111111111", "positions_angstrom": [[8.78, 8.94, 9.986], [10.096, 2.97, 6.046], [0.113, 9.174, 13.425], [10.276, 7.886, 8.169], [8.275, 9.634, 7.525], [0.673, 5.413, 7.287], [8.254, 4.864, 10.326], [6.567, 9.819, 5.38], [1.245, 6.318, 9.725], [2.451, 2.11, 13.647], [7.968, 6.648, 6.394], [6.056, 10.065, 17.79], [10.433, 0.871, 7.59], [6.603, 4.826, 8.387], [5.551, 9.881, 12.68], [10.237, 1.318, 6.035], [9.678, 1.914, 14.567], [0.896, 0.108, 13.473], [7.832, 1.31, 11.452], [2.35, 5.565, 10.663], [8.426, 7.992, 5.539], [0.114, 8.776, 11.856], [6.233, 3.582, 12.584], [3.906, 7.888, 7.945], [1.66, 5.171, 12.063], [9.047, 0.356, 5.411], [1.273, 0.52, 8.421], [5.052, 3.951, 6.565], [8.095, 9.594, 5.913], [8.754, 8.41, 8.477], [5.915, 4.194, 11.104], [4.822, 7.508, 10.705], [3.111, 2.688, 9.647], [2.573, 0.771, 5.881], [4.541, 2.48, 7.016], [5.128, 10.182, 6.046], [3.621, 6.489, 11.063], [0.807, 7.469, 15.818], [9.995, 9.76, 10.721], [5.944, 9.576, 14.27], [6.687, 5.157, 10.003], [5.224, 8.485, 11.929], [3.662, 1.746, 12.639], [2.853, 4.27, 9.81], [4.875, 2.742, 13.108], [2.347, 10.496, 7.317], [6.285, 4.562, 13.864], [4.578, 6.407, 7.796], [9.006, 3.45, 9.923], [10.198, 3.285, 10.99], [6.155, 6.655, 10.307], [7.973, 2.162, 10.037], [7.896, 7.128, 7.964], [5.435, 1.147, 6.728], [3.135, 2.264, 6.22], [9.962, 4.317, 7.008], [6.656, 0.205, 11.78], [4.354, 2.448, 8.622], [2.32, 7.533, 7.706], [6.473, 6.124, 6.037], [8.878, 5.3, 6.284], [1.109, 0.936, 5.2], [4.27, 8.396, 9.447], [0.96, 6.769, 8.181], [9.624, 3.639, 8.455], [4.681, 8.892, 6.931], [5.628, 5.337, 7.188], [1.843, 1.904, 9.033], [3.78, 10.468, 5.122], [9.252, 0.501, 11.482], [4.169, 0.224, 12.778], [0.712, 10.14, 9.687], [5.858, 5.698, 21.868], [7.113, 2.196, 23.449], [8.716, 3.974, 18.529], [6.2, 2.212, 19.771], [8.581, 5.7, 22.054], [5.858, 2.197, 21.867], [5.821, 0.447, 23.824], [3.374, 7.275, 18.202], [5.819, 7.453, 23.823], [1.911, 0.19, 19.388], [3.94, 4.064, 16.118], [10.063, 5.64, 18.187], [0.566, 3.949, 23.816], [9.697, 7.448, 22.342], [1.901, 7.421, 19.622], [9.893, 7.329, 20.148], [7.573, 2.268, 18.191], [3.675, 0.633, 18.235], [8.745, 0.605, 18.601], [7.115, 9.195, 23.449], [7.244, 0.371, 19.945], [3.333, 2.199, 22.063], [5.861, 9.194, 21.866], [9.695, 3.948, 22.341], [0.567, 0.448, 23.816], [9.778, 7.762, 16.355], [8.583, 9.198, 22.055], [4.768, 3.94, 20.241], [1.224, 0.657, 16.1], [4.445, 7.451, 22.354], [10.063, 2.2, 18.355], [8.262, 7.447, 23.872], [3.007, 3.949, 23.876], [4.751, 7.397, 20.235], [5.819, 3.951, 23.824], [2.402, 2.268, 18.153], [8.26, 3.948, 23.868], [1.858, 9.197, 23.449], [9.995, 3.986, 20.198], [0.565, 7.448, 23.816], [1.054, 3.384, 15.453], [2.246, 5.325, 17.867], [6.152, 5.809, 19.725], [4.906, 2.296, 18.225], [0.994, 2.122, 19.704], [0.609, 5.692, 21.86], [7.548, 5.668, 18.176], [1.859, 5.696, 23.448], [7.114, 5.698, 23.449], [2.065, 3.937, 19.995], [4.663, 0.577, 20.157], [7.258, 3.994, 20.006], [9.696, 0.449, 22.343], [3.33, 9.201, 22.063], [3.006, 0.449, 23.878], [3.331, 5.7, 22.062], [0.606, 2.196, 21.861], [8.262, 0.447, 23.871], [4.447, 0.449, 22.354], [10.051, 0.47, 20.265], [8.801, 7.287, 18.291], [0.671, 9.141, 19.79], [5.767, 9.238, 19.721], [4.447, 3.951, 22.352], [7.166, 7.752, 19.473], [3.631, 3.89, 18.577], [8.8, 3.794, 16.371], [0.608, 9.194, 21.861], [8.579, 2.198, 22.055], [1.86, 2.198, 23.448], [3.005, 7.449, 23.876], [0.863, 5.588, 19.723], [1.938, 7.873, 16.868], [9.455, 4.874, 13.562], [8.136, 2.1, 15.857], [4.637, 7.837, 16.378], [9.112, 9.329, 13.976], [5.367, 3.524, 15.104], [0.01, 4.534, 12.214], [0.964, 8.167, 14.363], [4.171, 0.028, 16.271], [2.215, 4.65, 16.093], [8.712, 9.239, 15.712], [0.886, 5.848, 15.518], [7.484, 2.521, 12.505], [5.523, 9.305, 16.119], [3.932, 9.121, 18.648], [7.249, 8.418, 16.412], [6.39, 2.115, 15.497], [4.724, 5.699, 18.314], [8.638, 0.406, 16.526], [10.012, 4.48, 15.202], [9.649, 9.236, 18.445], [3.386, 2.037, 11.093], [0.923, 1.52, 14.686]]}, "structure_after_r2SCAN": {"cell_angstrom": [10.5, 10.5, 29.0], "elements": "O O Si O O O O O O O Si O O O Si Si O O Si Si O O Si Si O O Si O Si Si O Si Si Si Si Si O Si Si O Si O Si O O O O O Si O O O O O O Si O O O O O O O Si O O Si O O O O O O Hf Hf Hf O O O Hf O O O O O Hf O O O Hf Hf Hf O O O Hf O O O O O Hf O O O O O O O Hf O O O O Hf O Hf O O Hf Hf O O O Hf O O O O O Hf O Hf Hf Hf Hf O Hf O O O Hf O Hf O O Ga O O Ga Ga O O Ga Ga O O Mo O O O O O Ga O O Mo", "tags": "10100010110100101111011010000011100011111111101011110000100000100001011122112221211122111112122221211212212122121111121221112222222111121112222111111111111111111111111", "positions_angstrom": [[8.794, 8.925, 9.99], [10.096, 2.97, 6.046], [0.367, 9.176, 13.308], [10.276, 7.886, 8.169], [8.275, 9.634, 7.525], [0.673, 5.413, 7.287], [8.291, 4.871, 10.319], [6.567, 9.819, 5.38], [1.266, 6.302, 9.717], [2.638, 2.138, 13.617], [7.968, 6.648, 6.394], [6.353, 10.07, 17.639], [10.433, 0.871, 7.59], [6.603, 4.826, 8.387], [5.69, 9.865, 12.613], [10.237, 1.318, 6.035], [9.871, 1.907, 14.435], [1.121, 0.127, 13.299], [7.93, 1.298, 11.395], [2.384, 5.56, 10.653], [8.426, 7.992, 5.539], [0.248, 8.737, 11.761], [6.359, 3.572, 12.516], [3.906, 7.888, 7.945], [1.706, 5.18, 12.058], [9.047, 0.356, 5.411], [1.273, 0.52, 8.421], [5.052, 3.951, 6.565], [8.095, 9.594, 5.913], [8.754, 8.41, 8.477], [5.964, 4.168, 11.052], [4.861, 7.503, 10.68], [3.128, 2.667, 9.658], [2.573, 0.771, 5.881], [4.541, 2.48, 7.016], [5.128, 10.182, 6.046], [3.664, 6.48, 11.033], [1.146, 7.446, 15.637], [10.046, 9.725, 10.688], [6.237, 9.555, 14.141], [6.725, 5.161, 9.986], [5.298, 8.475, 11.891], [3.82, 1.72, 12.609], [2.875, 4.247, 9.829], [5.045, 2.699, 13.054], [2.347, 10.496, 7.317], [6.434, 4.568, 13.775], [4.578, 6.407, 7.796], [9.037, 3.45, 9.922], [10.236, 3.289, 10.979], [6.196, 6.656, 10.288], [8.037, 2.142, 9.98], [7.896, 7.128, 7.964], [5.435, 1.147, 6.728], [3.135, 2.264, 6.22], [9.962, 4.317, 7.008], [6.74, 0.209, 11.681], [4.354, 2.448, 8.622], [2.32, 7.533, 7.706], [6.473, 6.124, 6.037], [8.878, 5.3, 6.284], [1.109, 0.936, 5.2], [4.294, 8.4, 9.437], [0.96, 6.769, 8.181], [9.624, 3.639, 8.455], [4.681, 8.892, 6.931], [5.628, 5.337, 7.188], [1.845, 1.889, 9.064], [3.78, 10.468, 5.122], [9.345, 0.487, 11.444], [4.314, 0.2, 12.788], [0.741, 10.094, 9.64], [6.256, 5.665, 21.695], [7.511, 2.163, 23.276], [9.059, 3.944, 18.392], [6.547, 2.17, 19.597], [8.98, 5.667, 21.881], [6.257, 2.164, 21.694], [6.219, 0.414, 23.651], [3.727, 7.243, 17.998], [6.218, 7.42, 23.65], [2.278, 0.144, 19.214], [4.183, 3.995, 16.021], [10.402, 5.603, 18.005], [0.964, 3.916, 23.643], [10.096, 7.416, 22.169], [2.252, 7.396, 19.427], [10.262, 7.299, 19.973], [7.92, 2.226, 18.031], [4.039, 0.581, 18.068], [9.108, 0.572, 18.462], [7.514, 9.162, 23.276], [7.608, 0.328, 19.784], [3.732, 2.166, 21.89], [6.26, 9.161, 21.693], [10.094, 3.916, 22.168], [0.965, 0.415, 23.643], [10.121, 7.716, 16.197], [8.981, 9.165, 21.882], [5.137, 3.91, 20.061], [1.385, 0.581, 15.966], [4.844, 7.418, 22.181], [10.41, 2.173, 18.199], [8.661, 7.414, 23.699], [3.406, 3.916, 23.703], [5.124, 7.353, 20.073], [6.218, 3.918, 23.651], [2.752, 2.216, 17.984], [8.659, 3.916, 23.695], [2.256, 9.164, 23.276], [10.37, 3.961, 20.031], [0.964, 7.415, 23.643], [1.248, 3.351, 15.38], [2.563, 5.302, 17.712], [6.493, 5.768, 19.554], [5.253, 2.263, 18.05], [1.358, 2.087, 19.525], [1.007, 5.66, 21.687], [7.89, 5.639, 18.032], [2.258, 5.663, 23.275], [7.513, 5.666, 23.276], [2.426, 3.906, 19.821], [5.031, 0.546, 19.993], [7.617, 3.95, 19.851], [10.095, 0.416, 22.17], [3.729, 9.168, 21.89], [3.405, 0.416, 23.705], [3.73, 5.667, 21.889], [1.004, 2.164, 21.688], [8.661, 0.414, 23.698], [4.845, 0.416, 22.182], [10.432, 0.433, 20.096], [9.14, 7.257, 18.127], [1.041, 9.105, 19.612], [6.127, 9.199, 19.558], [4.846, 3.918, 22.179], [7.523, 7.73, 19.307], [3.973, 3.85, 18.402], [9.05, 3.772, 16.261], [1.006, 9.161, 21.688], [8.977, 2.165, 21.882], [2.258, 2.165, 23.275], [3.404, 7.416, 23.704], [1.22, 5.56, 19.538], [2.294, 7.845, 16.669], [9.564, 4.942, 13.554], [8.387, 2.074, 15.773], [4.992, 7.773, 16.23], [9.39, 9.325, 13.902], [5.612, 3.478, 15.025], [0.05, 4.561, 12.173], [1.275, 8.175, 14.196], [4.459, -0.077, 16.115], [2.465, 4.587, 15.964], [9.041, 9.206, 15.635], [1.205, 5.827, 15.335], [7.622, 2.528, 12.434], [5.857, 9.255, 15.983], [4.273, 9.069, 18.511], [7.583, 8.367, 16.325], [6.653, 2.081, 15.371], [5.066, 5.659, 18.137], [8.906, 0.375, 16.405], [10.256, 4.505, 15.128], [10.007, 9.208, 18.267], [3.482, 1.985, 11.07], [1.104, 1.491, 14.576]]}, "run_times": ["melt and quench of 2 cells with the learned potential PET-MAD, 64 runs (167 atoms): 2,276 to 6,122 s each on 4 vCPUs (AMD EPYC, Intel Xeon).", "r²SCAN relaxation, 128 runs (167 atoms): 87 to 890 s each on 16 vCPUs (AMD EPYC, Intel Xeon).", "HSE06 single point, 4 runs (167 atoms): 673 to 1,024 s each on 16 vCPUs (AMD EPYC, Intel Xeon)."]}